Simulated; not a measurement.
{"material": "ZrO2 with B on 6.25% of the cation sites and compensating vacancies on 1.56% of the O sites, stress-free", "series": ["ZrO2 with 2 X on cation sites and 1 anion vacancy, in a cell of 32 formula units, stress-free: the element X changes", "Fluorite oxides with 2 B on cation sites and 1 anion vacancy, in a cell of 32 formula units, stress-free: the host changes", "ZrO2 with 2n B on cation sites and n anion vacancies, in a cell of 32 formula units, stress-free: the number n changes"], "method": "Plane-wave PAW DFT in our DFT code, with static nuclei, in a neutral periodic cell of 32 formula units, Zr30B2O63. Structures were searched with the learned potential PET-MAD, which also proposed the steps, and relaxed on r²SCAN+rVV10's forces at the k-point (¼, ¼, ¼). Values in r²SCAN, PBEsol and LDA are each relaxed again in that functional, on its own lattice, and HSE06's are single points on the r²SCAN+rVV10 structures. Energies, gaps and charges are taken on four k-points that include Γ, after a search for lower electronic states, which also tries spin in the main method, and in the others if the gap is narrow. A gap is between the last filled and the first empty level there, a defect's included. The smooth cutoff is centred at 570 eV, or 510 eV in HSE06. The cell's edges are free and its angles held. The polar phase's long axis is a, its polar and spacer layers alternate along b, and its polar axis is c. Space groups are those of the pure oxides. The starting state was tested for a plateau by relaxing its atoms further, towards 0.001 eV/Å, and then its cell if they moved, and any fall of over 0.5 meV per formula unit was kept. The reversed states and any minimum on a route weren't tested so. The cations are in one fixed quasi-random arrangement. Coordinations are Hoppe's effective ones, with their weighted bond lengths. The dopants' and vacancies' sites aren't searched again in the reversed state, so it can differ in energy. Uniform reversal is a climbing elastic band on which the rows of anions along c are held in step, as is the ions' net shift along a and b. The atoms are otherwise free. A barrier is its top over the starting state. That top wasn't tested for a second unstable direction, so a lower way may lie beside it. The polarisation is half the charge that a reversal moves along c, by Berry phases. Those phases, and the images' and the reversed state's energies, are at (¼, ¼, ¼). The steepest slope is the field along c at which the band's own path would run downhill throughout. Nothing is relaxed in a field, so it only estimates the intrinsic coercive field. Real films switch by nuclei and moving walls, at lower fields. The free path holds no atoms, and its barrier depends on the cell's size. It was searched with PET-MAD, on which its way between the saddles rests. The other methods have only the saddle that is highest in the main one.", "known_errors": ["The checks against measurements give mean differences, for r²SCAN+rVV10 unless another method is named. Our marks were set beforehand. A value's is in brackets, and changes between compositions or stresses have to be within 50% of their size, with 80% going the right way.", "The polarisation by the tetragonal route, against spontaneous ones inferred from Y-doped HfO2 films: 12% off on 3 values (mark 20%). This met our marks.", "That polarisation, against √3 times the remanent one of (111) HfO2 films with Ce, Y or Zr: 2.1 times as large on 5 values (mark 20%); the changes are 46% off; 2 of 2 go the right way. This missed our marks. A remanent value counts only the part of a film that is polar and switches.", "The steepest slope of a uniform reversal's energy against its polarisation, on the route where it's least, against the coercive fields along c of (111) HfO2 films with Ce, Y or Zr: 7.7 times as large on 5 values (mark 50%). This missed our marks. Films switch by nuclei and moving walls.", "Barriers have no measured values. Other dopants weren't checked, nor the effects of vacancies or strain.", "VASP's r²SCAN+rVV10 differs by 4% on 22 barriers (of 74 meV per formula unit on average).", "In undoped crystals, on 24 barriers (of 106 meV per formula unit on average), the differences from the RPA are 5% for r²SCAN+rVV10, 7% for r²SCAN, 5% for PBEsol, 9% for LDA and 12% for HSE06.", "The free path is searched twice, the second time harder, and the lower sound one is kept. ", "Our DFT code warns that the Berry phases' mesh is coarse, but 2×2×4 k-points changed 15 polarisations by 0.3% at most.", "Another quasi-random arrangement of the dopants changed 48 uniform barriers by 11% on average, and 37 meV per formula unit at most."], "doubts": ["Some of these results are doubtful; see the notes after them."], "starting_state": {"r²SCAN+rVV10": {"a_b_c_A": [5.266, 5.046, 5.088], "volume_per_cation_site_A3": 33.8, "by_element": {"B": {"coordination": 3.0, "bond_A": 1.395, "bader_charge_e": 2.42}, "Zr": {"coordination": 6.6, "bond_A": 2.139, "bader_charge_e": 2.69}, "O": {"coordination": 3.1, "bond_A": 2.064, "bader_charge_e": -1.36}}, "mean_anion_shifts_from_fluorite_A": {"tetragonal_along_a": 0.35, "polar_along_c": 0.249, "antipolar_along_c": 0.284}}, "gap_eV": {"r²SCAN+rVV10": 4.06, "HSE06": 5.24}}, "uniform_reversal": {"by the tetragonal structure": {"motion": "The threefold oxygens go back through their fluorite sites, and the same layers end polar.", "barrier_meV_per_formula_unit": {"r²SCAN+rVV10": 69.5, "r²SCAN": 66.4, "PBEsol": 65.1, "LDA": 61.3, "HSE06": 70.5}, "polarisation_uC_per_cm2": {"r²SCAN+rVV10": 45.6, "r²SCAN": 44.3, "PBEsol": 46.3, "LDA": 47.4}, "reversed_state's_energy_meV_per_formula_unit": {"r²SCAN+rVV10": 8.0, "r²SCAN": 6.9, "PBEsol": 6.5, "LDA": 5.7}, "no_field": "In r²SCAN+rVV10, r²SCAN, PBEsol and LDA the band takes another way, or is too irregular for one.", "r²SCAN+rVV10": {"tetragonal_minimum": "a distorted one, in which only 46% of the Hf and Zr that could have eight bonds keep them", "anions'_mean_travel_against_the_cations_A": 0.483, "effective_charge_of_an_anion_over_that_travel_e": -2.02, "images": {"charge_switched_uC_per_cm2": [0.0, 7.2, 16.7, 26.7, 33.9, 41.8, 48.7, 55.0, 59.5, 56.7, 70.2, 82.7, 91.2], "energy_meV_per_formula_unit": [0.0, 12.5, 41.5, 51.3, 47.7, 36.0, 27.6, 34.3, 69.5, 43.1, 37.4, 18.9, 8.0], "largest_force_left_eV_per_A": 0.08}}, "top": {"r²SCAN+rVV10": {"a_b_c_A": [5.215, 5.107, 5.09], "volume_per_cation_site_A3": 33.89, "by_element": {"B": {"coordination": 2.5, "bond_A": 1.33, "bader_charge_e": 2.4}, "Zr": {"coordination": 6.5, "bond_A": 2.141, "bader_charge_e": 2.69}, "O": {"coordination": 3.1, "bond_A": 2.077, "bader_charge_e": -1.36}}, "mean_anion_shifts_from_fluorite_A": {"tetragonal_along_a": 0.277, "polar_along_c": -0.065, "antipolar_along_c": -0.065}}, "gap_eV": {"r²SCAN+rVV10": 4.43, "HSE06": 5.56}}}, "with the layers changing roles": {"motion": "The spacer layers turn polar as the polar ones turn into spacers. Halfway is the Pbcn structure, or the tetragonal one where the antipolar shift vanishes.", "no_band_to_a_reversed_state": "In r²SCAN+rVV10 the reversed state relaxed to another variant of the polar phase. It ended 0.23 Å rms from the pure polar phase, with 2 atoms over 0.7 Å from its sites, and 8% of the way to another variant of it."}, "across the cation planes": {"motion": "The threefold oxygens go on through a plane of cations, by the Pbcm structure. That moves charge the opposite way to the other two routes.", "barrier_meV_per_formula_unit": {"r²SCAN+rVV10": 106.0, "r²SCAN": 115.1, "LDA": 106.1, "HSE06": 132.7}, "polarisation_uC_per_cm2": {"r²SCAN+rVV10": 62.5, "r²SCAN": 63.3, "PBEsol": 62.5, "LDA": 63.0}, "reversed_state's_energy_meV_per_formula_unit": {"r²SCAN+rVV10": 13.2, "r²SCAN": 15.7, "PBEsol": 13.9, "LDA": 11.9}, "no_field": "In r²SCAN+rVV10, r²SCAN, PBEsol and LDA the band takes another way, or is too irregular for one.", "r²SCAN+rVV10": {"anions'_mean_travel_against_the_cations_A": 0.676, "effective_charge_of_an_anion_over_that_travel_e": -1.98, "images": {"charge_switched_uC_per_cm2": [0.0, 2.8, 6.7, 13.6, 21.1, 29.7, 40.2, 51.3, 64.0, 74.7, 81.6, 83.2, 83.6, 104.0, 114.2, 125.1], "energy_meV_per_formula_unit": [0.0, 39.6, 37.2, 28.7, 39.5, 58.1, 80.3, 98.8, 105.9, 103.3, 100.7, 100.1, 100.0, 86.5, 72.5, 13.2], "largest_force_left_eV_per_A": 1.7}}, "top": {"r²SCAN+rVV10": {"a_b_c_A": [5.312, 4.954, 5.037], "volume_per_cation_site_A3": 33.14, "by_element": {"B": {"coordination": 2.9, "bond_A": 1.384, "bader_charge_e": 2.42}, "Zr": {"coordination": 6.1, "bond_A": 2.127, "bader_charge_e": 2.67}, "O": {"coordination": 2.9, "bond_A": 2.045, "bader_charge_e": -1.35}}, "mean_anion_shifts_from_fluorite_A": {"tetragonal_along_a": 0.365, "polar_along_c": 0.587, "antipolar_along_c": 0.61}}, "gap_eV": {"r²SCAN+rVV10": 4.05, "HSE06": 5.2}}}}, "easiest_uniform_route": {"r²SCAN+rVV10": "by the tetragonal structure", "r²SCAN": "by the tetragonal structure", "LDA": "by the tetragonal structure", "HSE06": "by the tetragonal structure"}, "lowest_free_path_found": {"search": "PET-MAD relaxed 8 paths, towards 2 reversed states. The one that was kept, by its r²SCAN+rVV10 top, began as the route by the tetragonal structure, taken as a moving front. It has 3 high summits in PET-MAD, of which r²SCAN+rVV10 refined 1.", "barrier_meV_per_formula_unit": {"r²SCAN+rVV10": 61.7, "HSE06": 64.2}, "r²SCAN+rVV10": {"barrier_eV_per_cell": 1.97, "barrier_over_the_lowest_uniform_one": 0.89, "rows_of_oxygen_at_the_top": {"under a fifth of the way": 0, "on their way": 7, "over four fifths of the way": 1}}, "top": {"r²SCAN+rVV10": {"a_b_c_A": [5.208, 5.107, 5.084], "volume_per_cation_site_A3": 33.81, "by_element": {"B": {"coordination": 2.5, "bond_A": 1.333, "bader_charge_e": 2.4}, "Zr": {"coordination": 6.5, "bond_A": 2.142, "bader_charge_e": 2.69}, "O": {"coordination": 3.1, "bond_A": 2.08, "bader_charge_e": -1.36}}, "mean_anion_shifts_from_fluorite_A": {"tetragonal_along_a": 0.268, "polar_along_c": -0.057, "antipolar_along_c": -0.067}}, "gap_eV": {"r²SCAN+rVV10": 4.42, "HSE06": 5.55}}}, "changes": {"from": "ZrO2, stress-free", "the barrier to uniform reversal by the tetragonal structure, in meV per formula unit": {"r²SCAN+rVV10": 27.3, "r²SCAN": 25.6, "PBEsol": 23.6, "LDA": 22.3, "HSE06": 29.4, "methods_agree_on_the_sign": "yes"}, "the barrier to uniform reversal across the cation planes, in meV per formula unit": {"r²SCAN+rVV10": -23.1, "r²SCAN": -27.3, "LDA": -24.6, "HSE06": -31.1, "methods_agree_on_the_sign": "yes among these, but there is no value in PBEsol"}, "the barrier on the lowest free path found, in meV per formula unit": {"r²SCAN+rVV10": 19.5, "HSE06": 23.3, "methods_agree_on_the_sign": "yes among these, but there is no value in r²SCAN, PBEsol and LDA", "note": "The two paths differ in kind, as only one has its rows in step at its top."}, "the polarisation that reverses by the tetragonal structure, in μC/cm²": {"r²SCAN+rVV10": -8.1, "r²SCAN": -7.4, "PBEsol": -8.2, "LDA": -9.0, "methods_agree_on_the_sign": "yes"}, "the polarisation that reverses across the cation planes, in μC/cm²": {"r²SCAN+rVV10": -4.0, "r²SCAN": -4.5, "PBEsol": -3.7, "LDA": -3.1, "methods_agree_on_the_sign": "yes"}}, "r²SCAN+rVV10_structure_at_the_top_by_the_tetragonal_structure": {"cell_A": [[10.431, 0.0, 0.0], [0.0, 10.213, 0.0], [0.0, 0.0, 10.18]], "fractional_positions": {"B": "0.9889 0.9204 0.0027; 0.3060 0.4072 0.3079", "Zr": "0.9998 0.0146 0.5018; 0.9785 0.2357 0.2519; 0.0029 0.2382 0.7660; 0.9908 0.5232 0.9980; 0.0143 0.5049 0.5107; 0.9859 0.7511 0.2623; 0.0080 0.7573 0.7470; 0.2496 0.0365 0.2629; 0.2608 0.0097 0.7729; 0.2603 0.2546 0.0087; 0.2527 0.2515 0.5333; 0.2492 0.5152 0.7758; 0.2377 0.7577 0.0208; 0.2351 0.7716 0.4887; 0.4918 0.0012 0.0272; 0.4904 0.9922 0.5246; 0.5195 0.2444 0.2733; 0.5107 0.2549 0.7774; 0.4748 0.5201 0.0462; 0.4929 0.5178 0.5402; 0.5034 0.7381 0.2939; 0.5107 0.7486 0.7846; 0.7439 0.9933 0.2707; 0.7507 0.0062 0.7789; 0.7434 0.2377 0.0233; 0.7428 0.2385 0.5261; 0.7606 0.4974 0.2689; 0.7643 0.4925 0.7562; 0.7314 0.7331 0.0298; 0.7531 0.7484 0.5240", "O": "0.1423 0.1838 0.1510; 0.1025 0.1434 0.3898; 0.1440 0.1171 0.6336; 0.1309 0.1493 0.8794; 0.1961 0.3928 0.3790; 0.1031 0.3713 0.6370; 0.1545 0.4056 0.9363; 0.1117 0.6538 0.1311; 0.0898 0.6535 0.4022; 0.1546 0.6303 0.6399; 0.0985 0.6357 0.8792; 0.0598 0.9051 0.1026; 0.1344 0.8928 0.3521; 0.0841 0.8684 0.6042; 0.1593 0.8664 0.8568; 0.3950 0.1479 0.1429; 0.3556 0.1481 0.3920; 0.3969 0.1363 0.6437; 0.3681 0.1311 0.8931; 0.3249 0.4021 0.1738; 0.4209 0.3958 0.3826; 0.3491 0.3838 0.6511; 0.4066 0.3786 0.9103; 0.3859 0.6700 0.1472; 0.3728 0.6474 0.4255; 0.4014 0.6233 0.6787; 0.3436 0.6273 0.9128; 0.3093 0.9239 0.1081; 0.3845 0.8960 0.3711; 0.3356 0.8907 0.6215; 0.4072 0.8854 0.8807; 0.6343 0.1200 0.1497; 0.6028 0.1122 0.4008; 0.6428 0.1222 0.6541; 0.6056 0.1205 0.9021; 0.5955 0.3702 0.1256; 0.6796 0.3437 0.3636; 0.5978 0.3671 0.6230; 0.6688 0.3599 0.8665; 0.6279 0.6191 0.1611; 0.6149 0.6027 0.4046; 0.6477 0.6277 0.6535; 0.5939 0.6188 0.9133; 0.5767 0.8747 0.1553; 0.6357 0.8629 0.4054; 0.5908 0.8764 0.6528; 0.6595 0.8723 0.9036; 0.8693 0.1154 0.1449; 0.8546 0.1345 0.3896; 0.8928 0.1225 0.6379; 0.8497 0.1532 0.8774; 0.8724 0.3693 0.1148; 0.9328 0.4031 0.3564; 0.8482 0.3840 0.6071; 0.9227 0.4047 0.8495; 0.8743 0.6170 0.1338; 0.8481 0.6413 0.3776; 0.9029 0.6259 0.6275; 0.8479 0.6409 0.8842; 0.8238 0.8541 0.1567; 0.8848 0.8863 0.3972; 0.8407 0.8667 0.6625; 0.9182 0.9043 0.9011"}}, "notes_on_the_results": {"doubts": ["A force of 0.08 eV/Å is left in the top of the route by the tetragonal structure.", "In r²SCAN+rVV10 the band by the tetragonal structure turns sharply at its highest image, which thus wasn't climbing when the band ended. So that barrier is only that image's height, and may be no saddle's.", "In PBEsol the band across the cation planes settled on another way than in r²SCAN+rVV10, so its top (107.1 meV per formula unit) isn't counted as this route's barrier.", "r²SCAN+rVV10 found no saddle near the free path's top, which was only relaxed across PET-MAD's path, and wasn't relaxed in other functionals."]}, "run_times": ["tighter r²SCAN+rVV10 relaxations of the phases in our DFT code, 12 runs (95 atoms): 76 to 105 s each on 8 vCPUs (Intel Xeon).", "one route's r²SCAN+rVV10 relaxations and elastic bands in our DFT code, with starts and steps from PET-MAD, 4 runs (95 atoms): 338 to 3,082 s each on 8 vCPUs (AMD EPYC, Intel Xeon).", "a search for paths with PET-MAD, and its r²SCAN+rVV10 saddles in our DFT code, 2 runs (95 atoms): 1,027 to 1,492 s each on 16 vCPUs (Intel Xeon 6975P-C).", "r²SCAN+rVV10 single points in our DFT code, with a search for lower electronic states and Bader charges (95 atoms): 878 s on 16 vCPUs (Intel Xeon 6975P-C).", "the phases, bands and saddle relaxed again in r²SCAN, in our DFT code, with steps from PET-MAD (95 atoms): 1,967 s on 8 vCPUs (Intel Xeon).", "tighter r²SCAN relaxations of the phases in our DFT code (95 atoms): 222 s on 8 vCPUs (AMD EPYC).", "r²SCAN single points in our DFT code, with a search for lower electronic states (95 atoms): 185 s on 16 vCPUs (AMD EPYC).", "the phases, bands and saddle relaxed again in PBEsol, in our DFT code, with steps from PET-MAD (95 atoms): 3,038 s on 8 vCPUs (Intel Xeon).", "tighter PBEsol relaxations of the phases in our DFT code (95 atoms): 259 s on 8 vCPUs (AMD EPYC).", "PBEsol single points in our DFT code, with a search for lower electronic states (95 atoms): 82 s on 16 vCPUs (AMD EPYC).", "the phases, bands and saddle relaxed again in LDA, in our DFT code, with steps from PET-MAD (95 atoms): 5,170 s on 8 vCPUs (Intel Xeon).", "tighter LDA relaxations of the phases in our DFT code (95 atoms): 148 s on 8 vCPUs (AMD EPYC).", "LDA single points in our DFT code, with a search for lower electronic states (95 atoms): 65 s on 16 vCPUs (Intel Xeon).", "HSE06 single points in our DFT code, with a search for lower electronic states (95 atoms): 47 s on one H100.", "r²SCAN+rVV10 single points in our DFT code, with a search for lower electronic states and Berry phases (95 atoms): 1,061 s on 16 vCPUs (Intel Xeon 6975P-C).", "r²SCAN single points in our DFT code, with a search for lower electronic states and Berry phases (95 atoms): 1,660 s on 16 vCPUs (Intel Xeon).", "PBEsol single points in our DFT code, with a search for lower electronic states and Berry phases (95 atoms): 312 s on 16 vCPUs (Intel Xeon).", "LDA single points in our DFT code, with a search for lower electronic states and Berry phases (95 atoms): 222 s on 16 vCPUs (Intel Xeon).", "r²SCAN+rVV10 single points in our DFT code, with a search for lower electronic states, 2 runs (95 atoms): 173 to 265 s each on 16 vCPUs (Intel Xeon)."]}